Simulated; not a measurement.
{"fragment": "CH3N(C)CH(O)CHN(C)CH3", "formula": "C6H8N2O", "face": "Co(0001)", "about": "Part of a network of reactions for the thermal atomic layer deposition of Co on itself. The slab was cut from the crystal at rev-vdW-DF2's lattice (a = 2.478, c = 4.003 Å), and is 6.0 Å thick, with its lowest 50% of atoms held. It's a magnet in rev-vdW-DF2, with up to 1.7 μB on an atom, and the learned potentials that proposed its structures take no spin. In rev-vdW-DF2's tests of this slab with Cl, CO and an adatom, a finer k-mesh than the energies' moved an energy of adsorption by up to 0.02 eV (1.2%), a wider cell (where the site was the same) by 0.01 eV (0.7%), and more held layers by 0.02 eV (0.9%), where the percentages are of those energies' mean size. r²SCAN+rVV10 makes the clean slab a stronger magnet than rev-vdW-DF2 does (1.80 μB an atom against 1.67), and can stand apart on it: counted from CH₄ and H₂, it puts a C atom 0.67 eV higher, against at most 0.13 on the pure metals without spin.", "method": "Plane-wave PAW DFT. rev-vdW-DF2 made the structures and vibrations, from starts that learned potentials proposed, and r²SCAN+rVV10, optB88-vdW and RPBE are single points on those structures. optB88-vdW is close kin to rev-vdW-DF2, so their agreement shows little, and RPBE has no dispersion, so it binds large fragments too weakly. A star marks what is adsorbed. Each fragment is alone in its cell on a clean face, where a film that grows is crowded and rough. Energies are electronic, with no zero-point energy unless they say so. The slab is Co64, with its lowest 32 atoms held, in a cell of 0.85 nm² by 22.5 Å, with a dipole correction. Its k-mesh is 2×2 shifted for structures and 3×3 shifted for energies, which are extrapolated from a Gaussian smearing of 0.2 eV. Each energy had a search for lower electronic states. rev-vdW-DF2's also tested for a magnet, and the other methods have spin only where it found one. Free molecules and solids were relaxed in rev-vdW-DF2 too, in cells and meshes of their own, and each method has one cutoff for them and the slab. Atoms count as bonded within 1.22 times the sum of their covalent radii plus 0.1 Å, and hollows of different stacking aren't told apart. Wavenumbers are with the slab held still, so by the reduced mass the stretch of a bond to one of its atoms is too low, by up to about half where that atom is much the lighter.", "search": "The learned potential PET-MAD relaxed 112 starts, which were made by docking it at random sites. It then tried 96 changes to the lowest. Another learned potential relaxed 144 more starts. DFT relaxed 5 of the proposed structures.", "known_errors": ["Against 9 binding energies of H, O and small molecules on Ru, Rh and Ir, derived from measurements, the mean absolute error was 0.33 eV (29% of the mean size) in rev-vdW-DF2, 0.49 (43%) in r²SCAN+rVV10, 0.33 (29%) in optB88-vdW and 0.29 (25%) in RPBE. In rev-vdW-DF2, all of them were too strong. RPBE's error is mostly that of NH₃ and two alkanes, which it binds too weakly or not at all. In rev-vdW-DF2, 7 differences between them of over 0.2 eV (0.61 on average) were 25% off, and 100% had the right sign. So rev-vdW-DF2 missed our pass mark (0.2 eV and 25%, with differences under 50% off and 85% right in sign). Trends between faces are barely tested. No measured case had a halogen, a precursor or a large ligand, or was on Mo or a compound.", "A random 75 early fragments were searched again, about three times as hard and from another seed. In rev-vdW-DF2 that found a state over 0.1 eV lower (3% of a mean formation energy) in 6 of them, by at most 0.8 eV. The larger ones among them had had about 50 to 65 starts on PET-MAD, where later ones have 112."], "first_starts_that_became_something_else_on_PET-MAD": {"CH3N(C)CHCHO* + CH3NC*": 28, "cyclo[CCN(CH3)CH(O)CHN(CH3)]*": 5, "cyclo[CH(N(C)(CH3))CHN(CH3)CO]*": 4, "CH3N(C)CHC(O)N(C)CH3* + H*": 3, "others": 8}, "formation_energy_eV": {"reaction": "6 CH4(g) + 2 NH3(g) + H2O(g) → CH3N(C)CH(O)CHN(C)CH3* + 12 H2(g)", "rev-vdW-DF2": 7.28, "r²SCAN+rVV10": 8.86, "optB88-vdW": 7.28, "RPBE": 10.91, "range": "3.63 eV, 42% of their mean size (1.58 eV without RPBE)", "signs": "agree"}, "in_rev-vdW-DF2": {"bonded": "C to 3 Co (×2); N to 1 Co; C to 1 Co; O to 1 Co", "bonds_to_the_slab_Å": {"C1–Co(s)": [1.82, 1.85, 1.93], "N2–Co(s)": [2.12], "C7–Co(s)": [2.02], "O11–Co(s)": [1.89], "C13–Co(s)": [1.83, 1.87, 1.93]}, "own_bonds_Å": {"C1–N2": 1.38, "N2–C3": 1.47, "N2–C7": 1.47, "C7–C9": 1.53, "C9–O11": 1.38, "C9–N12": 1.5, "N12–C13": 1.35, "N12–C14": 1.45}, "bader_charge_e": -1.39, "bader_charges_e": {"C1": -0.09, "N2": -1.08, "C3": 0.3, "C7": 0.16, "C9": 0.85, "O11": -1.05, "N12": -1.08, "C13": 0.01, "C14": 0.34}, "work_function_eV": {"clean": 5.21, "with_it": 3.81}, "d_band_centre_of_the_bonded_atoms_when_clean_eV": -1.39, "moment_of_the_cell_μB": {"clean": 106.89, "with_it": 102.84}, "largest_move_of_a_slab_atom_Å": 0.23, "wavenumbers_cm-1": "78 103 121 144 160 194 207 224 277 298 324 349 383 405 427 477 509 574 612 633 705 806 857 907 978 1003 1039 1067 1092 1094 1147 1164 1210 1261 1275 1302 1363 1388 1416 1420 1424 1444 1461 2837 2914 2921 2923 2982 3006 3020 3038", "poses_and_their_eV_above_it_on_the_structures_mesh": [["C to 3 Co (×2); N to 1 Co; C to 1 Co; O to 1 Co", 0.0], ["C to 3 Co (×2); N to 1 Co; C to 1 Co; O to 2 Co", 0.18], ["C to 3 Co (×2); N to 1 Co; C to 1 Co; O to 1 Co", 0.22], ["C to 3 Co (×2); C to 1 Co; O to 2 Co", 0.24]], "structure_Å": "C1 0.00 0.00 1.15; N2 0.29 1.02 2.03; C3 -0.61 1.39 3.13; H4 -0.29 0.89 4.05; H5 -0.57 2.48 3.26; H6 -1.62 1.08 2.86; C7 1.72 1.32 2.09; H8 2.25 0.52 2.64; C9 2.05 2.69 2.67; H10 1.89 2.76 3.77; O11 1.36 3.72 2.06; N12 3.52 2.75 2.43; C13 3.83 2.23 1.23; C14 4.42 3.47 3.32; H15 4.08 4.52 3.43; H16 4.44 2.99 4.31; H17 5.42 3.47 2.88; Co(s) -1.30 -0.67 0.06; Co(s) 1.28 -0.69 0.00; Co(s) -0.01 1.56 0.00; Co(s) 2.48 1.43 0.21; Co(s) 1.22 3.72 0.17; Co(s) 5.02 1.49 0.06; Co(s) 3.73 3.70 -0.03"}, "run_times": ["a search for a fragment's poses with the learned potential PET-MAD (81 atoms): 925 s on 16 vCPUs (AMD EPYC).", "relaxations with a learned potential, and not DFT (81 atoms): 30 s on one shared H100.", "rev-vdW-DF2 relaxation of a slab, 6 runs (64 to 81 atoms): 82 to 529 s each on 16 vCPUs (AMD EPYC, Intel Xeon).", "rev-vdW-DF2 single point on a slab, with a search for lower electronic states, 3 runs (64 to 81 atoms): 138 to 303 s each on 16 vCPUs (Intel Xeon).", "r²SCAN+rVV10 single point on a slab, with a search for lower electronic states, 2 runs (64 to 81 atoms): 241 to 286 s each on 16 vCPUs (AMD EPYC).", "optB88-vdW single point on a slab, with a search for lower electronic states, 2 runs (64 to 81 atoms): 277 to 505 s each on 16 vCPUs (Intel Xeon).", "RPBE single point on a slab, with a search for lower electronic states, 2 runs (64 to 81 atoms): 124 to 154 s each on 16 vCPUs (AMD EPYC).", "rev-vdW-DF2 force constants of an adsorbate by finite differences in the DFT code, 3 runs (81 atoms): 882 to 2,561 s each on 16 vCPUs (AMD EPYC, Intel Xeon)."]}